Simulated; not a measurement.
{"material": "amorphous Sb₁₃In₆Se₈₁", "nominal_atomic_percent": {"In": 6.0, "Sb": 13.0, "Se": 81.0}, "how_its_cells_were_made": "A learned potential (a NEP) cooled 6 melts of about 100 atoms (starting temperature 1200 K) at 0.7 to 2.1 K/ps, under 0.3 GPa, and another, PET-MAD, annealed them. VASP, in r²SCAN+rVV10 without spin, then relaxed each glass's atoms and volume at 0 K. The melts were cooled under a load, which was chosen to bring six trial glasses near their measured densities. So fast a quench leaves more disorder than a real glass has, and the composition may really crystallise or unmix.", "cell": "Number 1 of 6. One cell's values scatter about the glass's.", "atoms_in_the_cell": {"In": 6, "Sb": 14, "Se": 84}, "structure": {"method": "A learned potential's quench, last relaxed in r²SCAN+rVV10 by our DFT code.", "cubic_cell_side_angstrom": 14.63, "positions_angstrom": {"In": [[9.75, 9.11, 3.37], [6.45, 6.17, 3.2], [2.05, 12.91, 11.19], [11.51, 10.16, 0.26], [9.07, 7.08, 0.38], [8.57, 7.87, 6.45]], "Sb": [[9.83, 0.59, 3.29], [13.6, 10.63, 11.58], [12.06, 8.42, 7.47], [5.6, 5.49, 10.68], [3.59, 0.52, 13.87], [4.5, 12.69, 7.91], [14.27, 13.17, 14.45], [9.16, 6.35, 9.85], [4.78, 0.97, 10.41], [12.73, 7.16, 1.95], [6.3, 4.34, 14.57], [13.67, 4.89, 7.67], [1.24, 1.5, 8.5], [1.27, 10.23, 8.35]], "Se": [[7.86, 0.72, 9.86], [6.8, 2.75, 4.58], [10.1, 0.79, 7.01], [7.74, 3.9, 2.73], [4.82, 9.97, 1.6], [7.0, 4.41, 6.21], [0.87, 5.68, 4.57], [4.52, 0.67, 7.8], [10.13, 13.06, 6.9], [11.02, 3.53, 1.76], [3.16, 7.86, 13.66], [3.75, 8.91, 5.91], [4.75, 13.07, 10.95], [13.11, 5.84, 11.31], [2.02, 1.09, 10.98], [7.95, 12.94, 9.9], [13.35, 4.0, 1.52], [4.46, 4.1, 8.74], [1.64, 1.43, 0.7], [7.7, 9.76, 11.5], [7.02, 12.55, 3.7], [4.13, 5.56, 4.23], [10.14, 12.49, 9.19], [7.17, 1.44, 0.19], [10.45, 5.95, 6.34], [0.72, 7.25, 1.16], [10.29, 13.0, 13.03], [4.43, 6.62, 6.35], [4.17, 3.91, 1.82], [2.21, 3.74, 0.63], [11.69, 7.59, 14.13], [10.91, 10.89, 12.17], [10.0, 9.96, 5.83], [4.54, 4.14, 12.67], [13.25, 6.13, 4.45], [2.65, 5.34, 7.88], [7.18, 7.39, 8.52], [0.57, 3.26, 4.66], [11.98, 4.29, 12.78], [10.64, 8.72, 9.56], [7.18, 8.35, 4.3], [8.2, 7.46, 12.11], [4.2, 9.31, 12.01], [1.8, 8.29, 2.97], [5.24, 0.6, 1.31], [11.66, 3.96, 9.15], [11.53, 12.9, 0.42], [1.97, 6.29, 12.49], [7.36, 0.16, 12.96], [13.62, 11.76, 6.18], [14.18, 7.19, 8.73], [13.94, 0.3, 3.02], [5.61, 12.19, 1.79], [3.76, 9.43, 8.18], [7.8, 1.05, 7.51], [13.98, 13.14, 11.36], [3.54, 1.09, 3.99], [2.55, 12.8, 13.96], [2.54, 10.4, 2.29], [2.53, 13.62, 4.32], [10.21, 6.51, 2.79], [6.18, 10.13, 13.17], [13.37, 0.78, 8.52], [4.21, 12.3, 5.28], [12.84, 10.88, 8.25], [14.31, 7.19, 12.81], [14.26, 12.64, 2.44], [7.56, 3.96, 10.37], [14.32, 10.56, 14.13], [1.87, 12.81, 8.27], [6.26, 6.88, 0.68], [0.51, 10.11, 5.63], [12.56, 2.11, 10.29], [10.85, 1.3, 1.01], [13.69, 3.19, 13.93], [8.91, 9.75, 0.94], [0.84, 3.97, 9.36], [1.82, 10.16, 11.01], [2.54, 2.47, 5.63], [8.74, 4.78, 13.68], [12.48, 9.62, 2.75], [12.16, 0.29, 4.52], [9.21, 12.73, 2.74], [9.13, 4.14, 7.18]]}}, "density": {"method": "The volume that VASP's r²SCAN+rVV10 gave after the learned potential's quench.", "known_error": "It was about 4% under the measured density in 32 chalcogenide glasses and films.", "g_per_cm3": 4.79}, "thermal_conductivity": {"method": "Calculated by the harmonic theory of Allen and Feldman, in r²SCAN+rVV10 without spin, by our plane-wave PAW DFT code. That relaxed the cell's atoms again at its volume, to 0.003 eV/Å, and found its force constants by perturbation theory, at 300 eV and Γ. They were interpolated to 4×4×4 wavevectors. The long-ranged forces of the Born charges are left out in this cell, where the filled and empty levels at that k-point, which may be a defect's, lie within 0.5 eV, and the levels there are smeared by 0.05 eV. A mode's diffusivity sums its couplings to the others by the heat flux, and we gave that sum's delta function a Gaussian's standard deviation of 0.32 meV, which is four spacings of the lower half of the modes. The modes have Bose–Einstein statistics, and the structure is frozen at every temperature. Anharmonicity, the long free paths of sound waves, any electrons' heat and a film's interfaces are left out.", "known_error": "It usually reads low, and it failed its check on changes. For about 35 chalcogenide glasses and films at room temperature, it gave a median of about 0.75 of the measured value, and 0.6 to 1.15 for eight in ten. Most bulk selenides read about 0.7, as did Ge₂Sb₂Te₅, the best-measured film, while one laboratory's films and two Te-rich glasses mostly read high. It followed the changes among bulk Ge–Ga–Se glasses, but among like tellurides it did worse than assuming none. Other temperatures are unchecked, and many such glasses soften or crystallise below 600 K.", "at_300_k_w_per_m_k": 0.147, "along_x_y_and_z_at_300_k_w_per_m_k": [0.15, 0.137, 0.155], "by_temperature_w_per_m_k": {"100 K": 0.136, "150 K": 0.143, "200 K": 0.145, "250 K": 0.146, "300 K": 0.147, "400 K": 0.148, "500 K": 0.148, "600 K": 0.148}}, "notes_on_the_results": {"remarks": ["2 of the 6 melts showed Bragg peaks at first, and ended amorphous only when cooled again, faster."]}, "run_times": ["r²SCAN+rVV10 relaxation, perturbation theory and Allen–Feldman sums in our DFT code (104 atoms): 824 s on 16 vCPUs (AMD EPYC)."]}